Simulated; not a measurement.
{"formula": "Na2SO4", "space_group": "Fddd", "property": "effective masses", "method": {"name": "r²SCAN without spin–orbit coupling or phonons, as the bare bands' conductivity masses, averaged over each edge's carriers at 300 K", "program": "The DFT code and BoltzTraP2 26.3.1", "known_error": "We have no test on bands as narrow as its holes', whose masses depend strongly on the functional, and whose real carriers often hop as small polarons, while in our tests the electrons' masses of 12 semiconductors were 8% off HSE06's."}, "notes": ["A carrier's mass is the harmonic mean over directions.", "The distance to the next band is the least at one k-point, among the states within 0.1 eV of the edge.", "Coordinates of k are in the reciprocal axes of the conventional cell.", "The remaining notes are on the crystal's structure and ground state.", "The gap in r²SCAN is typically 20 to 30% too narrow, by our tests."], "structure": {"origin_choice": 2, "cell": {"a": 5.855, "b": 9.73, "c": 12.268}, "sites": [["Na", "16f", 0.125, 0.4401, 0.125], ["S", "8a", 0.125, 0.125, 0.125], ["O", "32h", 0.0213, 0.285, 0.4433]], "relaxed_in": "r²SCAN", "starting_structure": "a measured one from the Crystallography Open Database"}, "values": {"electron_mass_mₑ": 0.53, "electron_masses_by_direction_mₑ": {"along b": 0.53, "along a": 0.53, "along c": 0.54}, "electron_density_of_states_mass_mₑ": 0.53, "effective_density_of_conduction_states_at_300_K_per_cm3": 9.7e+18, "conduction_bottom_at": "Γ", "distance_to_the_next_conduction_band_eV": 2.81, "hole_mass_mₑ": 6.6, "hole_masses_by_direction_mₑ": {"along c": 3.6, "along b": 7.7, "along a": 21}, "hole_density_of_states_mass_mₑ": 13, "effective_density_of_valence_states_at_300_K_per_cm3": 1.1e+21, "valence_top_at": "near k = (0, 0.33, 0)", "distance_to_the_next_valence_band_eV": 0.09}, "ground_state": {"method": "r²SCAN", "program": "dft", "energy_above_hull_meV_per_atom": 0, "magnetic_order": "none"}, "run_times": {"this_property": ["r²SCAN single point with band energies, 2 runs (14 atoms, 63 k-points): 8 s (bands at 1 k-point) and 12 s (bands at 71 k-points) on 4 vCPUs (AMD EPYC).", "r²SCAN single point with band energies, 4 runs (14 atoms, 63 k-points): from 9 s (bands at 146 k-points) to 11 s (bands at 320 k-points) on 16 vCPUs (AMD EPYC), summing to 41 s.", "BoltzTraP2, band interpolation and Boltzmann transport (14 atoms, 6 bands, 470 irreducible k-points): 6 s on 4 vCPUs (AMD EPYC).", "Together these used 13 vCPU-minutes."]}}